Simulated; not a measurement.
{"formula": "NaEuAsS4", "space_group": "Ama2", "property": "refractive index and optical absorption", "method": {"name": "r²SCAN by independent particles, moved to HSE06's gap, without excitons, local fields, phonons or spin–orbit coupling", "program": "dft", "known_error": "We have no test on magnets, and in our tests on 54 other crystals with direct gaps over 1.2 eV, it missed the refractive index measured below the gap by 3% on average."}, "notes": ["The onsets share the error of HSE06's gap. In our tests on three rock-salt chalcogenides of divalent europium, HSE06's gap was 1 to 1.5 eV narrower than the measured one, and we have no test on its other compounds.", "The remaining notes are on the crystal's structure and ground state.", "r²SCAN can make the volume of a compound of divalent Eu 5% too small.", "r²SCAN puts europium's filled 4f states too high, so the real gap may be much wider than r²SCAN's.", "r²SCAN can choose the wrong magnetic order, or give one to a crystal that really has none."], "caution": "Some of these results are doubtful; see the notes after them.", "structure": {"cell": {"a": 9.979, "b": 9.964, "c": 6.784}, "sites": [["Na", "4b", 0.25, 0.1871, 0], ["Eu", "4a", 0, 0, 0.449], ["As", "4b", 0.25, 0.2836, 0.4741], ["S", "4b", 0.25, 0.0892, 0.6277], ["S", "4b", 0.25, 0.4353, 0.7102], ["S", "8c", 0.0688, 0.2847, 0.2927]], "relaxed_in": "r²SCAN", "starting_structure": "a measured one from the Crystallography Open Database"}, "values": {"refractive_index_at_long_wavelengths": 2.49, "electronic_permittivity": 6.19, "refractive_index_at_589_nm": 1.65, "refractive_index_at_589_nm_by_polarisation": {"along a": 1.62, "along b": 1.59, "along c": 1.78}, "birefringence_at_long_wavelengths": 0.082, "birefringence_at_589_nm": 0.188, "abbe_number": null, "onset_of_direct_absorption_at_1_per_μm_eV": 1.48, "onset_above_band_gap_eV": 0.1, "onset_of_direct_absorption_at_10_per_μm_eV": 1.6, "direct_absorption_at_589_nm_per_μm": 24, "efficiency_of_an_ideal_solar_cell_0.5_μm_thick_by_direct_absorption_percent": 24.2}, "ground_state": {"method": "r²SCAN", "program": "dft", "energy_above_hull_meV_per_atom": 14, "magnetic_order": "antiferromagnetic"}, "notes_on_the_results": {"notes": ["Every transition is moved up by 1.19 eV, which makes the least direct gap 1.38 eV, as in HSE06. That is also its band gap.", "The transition across r²SCAN's least direct gap is forbidden or nearly so: its Kane energy 2|p|²/m is under 0.01 eV. The first transition at that point whose mean Kane energy is 1 eV or more lies 3.02 eV higher.", "The polarisations' onsets lie close together: their spread, from where one reaches 1 per μm to where all do, is 0.01 eV.", "Up to 8 eV, the mean ε₂, smoothed, has peaks of 6.1 at 1.9 eV, 5.4 at 4.7 eV and 8.5 at 7.2 eV.", "Light of 589 nm lies above the direct gap, so the index there is the real part of a complex one, which we haven't tested and which can change fast with the wavelength. The mean index doesn't rise from 656 nm to 486, where it is 2.85 and 1.99, so it has no Abbe number.", "Sunlight (AM1.5G) offers 33.5 mA/cm² above the band gap of 1.38 eV, of which a film 500 nm thick on a mirror, with no reflection at its front, absorbs 24.4. With only the radiative loss of a perfect absorber with that gap, a film's efficiency would be 24.2%. That is as uncertain as the absorption near the edge.", "The shift exceeds the gap that it corrects, so the strength of the absorption near the edge is uncertain. Where that absorption is strong, the index is uncertain too, even at long wavelengths. In a magnet one shift for all transitions is crude, and those within an ion's own shell, which colour many such crystals, are missing. Local fields, which are strong in a molecule or a molecular ion, would lower the index most along its bonds, and can halve the birefringence. r²SCAN misplaces the f levels of Eu, so the transitions from or to them are unreliable."]}, "run_times": {"this_property": ["HSE06 single point with band energies (28 atoms, 3×3×3 k-mesh, bands at 7 k-points, spin-polarised): 92 s on 32 vCPUs (AMD EPYC).", "r²SCAN single point with independent-particle optics, 2 runs (28 atoms, 128 k-points, spin-polarised): 3.9 min (1 k-point for the optics, 83 empty bands) and 67 min (172 empty bands) on 16 vCPUs (AMD EPYC).", "Together these used 20 vCPU-hours."]}}